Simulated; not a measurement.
{"material": "Y5S7", "space_group": "C2/m (12)", "method": "Plane-wave PAW DFT in our DFT code, on a perfect, fully ordered crystal, which may really be disordered, or stable only at another pressure or temperature. The main method, r²SCAN, relaxed it at 0 K within its space group, and searched its primitive cell for a lower electronic or magnetic state. Its Fermi surface is in r²SCAN, PBEsol, LAK (the meta-GGA of Lebeda, Aschebrock and Kümmel), HSE06 and r²SCAN with spin–orbit coupling, all from that structure and any moments, with no further search. Spin–orbit coupling is left out unless it's named. The interpolated bands were cut into sheets at a row of energies, for a thermal mean at 295 K, and Chambers's formula was summed over the electrons' semiclassical orbits on them, without magnetic breakdown. Except in any section on phonons, the scattering isn't calculated. Every state is assumed to have either the same mean free path λ or the same relaxation time, whose size then cancels from the weak-field Hall coefficient. The Hall tensors for assumed scattering in r²SCAN, PBEsol, LAK, HSE06 and r²SCAN with spin–orbit coupling, at 295 and 0 K, and any bands' parts of them, come instead from further runs, in which our own code summed the weak-field limit of Chambers's formula over the sheets' triangles, with no orbits. Those sheets were cut at the usual accuracy.", "definitions": "The Hall tensor R is that of E = (R B) × J, and is negative for electrons. Its mean is a third of its trace. The Hall density is 1/|eR|, from that mean, and counts the carriers only for a single round pocket. ρλ is the resistivity times an equal path, and its mean is that of the mean conductivity. The Hall mobility is the size of the mean R over the mean resistivity, so in an anisotropic metal it mixes directions. It's left out where the anisotropy is extreme, or puts it above the mobility for every choice of axes. The ballistic conductance is per area of the named plane. x lies along a, y in the plane of a and b, and z at right angles to both.", "tests": "Our tests, as shares of a Hall tensor's largest component (or of 0.5e-10 m³/C, if that is more), for assumed scattering: in the main method, finer meshes and sheets moved about 4,000 metals' tensors at 0 K by a median 0.3%, about one in 100 by over 10%, and the worst by 56%. Our own sum over the triangles stands in for the orbits where the usual sheets failed, where ρλ differs over tenfold between directions, or where the tensors at 0 and 295 K lie very far apart. In PBEsol, VASP with BoltzTraP2 repeated 131 cells of up to 8 atoms within a median 2.5% for equal paths and 5% for equal times, though a tenth were over about 20% off, and the worst 73%. The finer settings moved the mean transverse magnetoresistance at 100 T nm by a median 0.3% of itself and up to 20%, where it's over 0.001%. HSE06's k-mesh is twice as coarse as the others', and neither it nor the phonons' meshes were tested.", "lab_check": "Our Hall coefficients missed their lab check, which was fixed beforehand for equal paths. In 15 nonmagnetic compounds at room temperature, two of them silicides and none an aluminide, the main method's differed from the measured ones by a median 59%, with one sign wrong, and 5 of 14 elements' signs were wrong too. For equal times the compounds' differed by 57%, with no sign wrong. With the phonons' own scattering they differed by 39%, with no sign wrong, in the 14 that gave a value. Most of the measurements are of films or were read off figures, and three doubtful ones were left out. Other studies of three of our worst misses, which we looked for only afterwards, differ from those used by up to tenfold and lie nearer to ours, so these figures may overstate our errors up to twofold.", "doubts": ["Some of these results are doubtful; see the notes after them."], "with_the_phonons'_scattering": "Its phonons weren't calculated, so its stability is unchecked too.", "Hall_coefficient_at_295_K_for_assumed_scattering_1e-10_m3_C": {"r²SCAN": {"equal_mean_free_paths": {"xx": -14.0, "xz": -0.963, "yy": 14.3, "zx": -0.211, "zz": -11.3, "mean": -3.65}, "equal_relaxation_times": {"xx": -11.8, "xz": -1.62, "yy": -11.2, "zx": -0.639, "zz": -11.4, "mean": -11.5}}, "PBEsol": {"equal_mean_free_paths": {"xx": -13.8, "xz": -1.33, "yy": 13.0, "zx": -0.368, "zz": -10.9, "mean": -3.94}, "equal_relaxation_times": {"xx": -10.9, "xz": -2.16, "yy": -9.74, "zx": -0.852, "zz": -10.4, "mean": -10.3}}, "LAK": {"equal_mean_free_paths": {"xx": -14.1, "xz": -0.927, "yy": 16.9, "zx": -0.185, "zz": -11.3, "mean": -2.83}, "equal_relaxation_times": {"xx": -12.3, "xz": -1.46, "yy": -11.2, "zx": -0.574, "zz": -11.7, "mean": -11.7}}, "HSE06": {"equal_mean_free_paths": {"xx": -14.1, "xz": -0.484, "yy": 11.0, "zx": -0.029, "zz": -11.8, "mean": -4.97}, "equal_relaxation_times": {"xx": -12.3, "xz": -0.968, "yy": -12.3, "zx": -0.39, "zz": -12.4, "mean": -12.3}}, "r²SCAN with spin–orbit coupling": {"equal_mean_free_paths": {"xx": -14.0, "xz": -0.963, "yy": 14.3, "zx": -0.211, "zz": -11.3, "mean": -3.66}, "equal_relaxation_times": {"xx": -11.8, "xz": -1.62, "yy": -11.2, "zx": -0.638, "zz": -11.4, "mean": -11.5}}}, "its_mean_for_equal_paths": {"sign": "All 5 methods with a value have it negative, though they share that assumption.", "range_across_methods_1e-10_m3_C": 2.14, "as_percent_of_their_mean_size": 56.0}, "from_that_mean": {"r²SCAN": {"sign": "as of electrons", "Hall_density_1e22_per_cm3": 1.71, "Hall_density_per_atom": 0.392, "Hall_mobility_for_each_nm_of_path_cm2_V_s": 0.57}, "PBEsol": {"sign": "as of electrons", "Hall_density_1e22_per_cm3": 1.58, "Hall_density_per_atom": 0.363, "Hall_mobility_for_each_nm_of_path_cm2_V_s": 0.618}, "LAK": {"sign": "as of electrons", "Hall_density_1e22_per_cm3": 2.2, "Hall_density_per_atom": 0.505, "Hall_mobility_for_each_nm_of_path_cm2_V_s": 0.441}, "HSE06": {"sign": "as of electrons", "Hall_density_1e22_per_cm3": 1.26, "Hall_density_per_atom": 0.288, "Hall_mobility_for_each_nm_of_path_cm2_V_s": 0.774}, "r²SCAN with spin–orbit coupling": {"sign": "as of electrons", "Hall_density_1e22_per_cm3": 1.71, "Hall_density_per_atom": 0.391, "Hall_mobility_for_each_nm_of_path_cm2_V_s": 0.57}}, "by_band_in_r²SCAN_for_equal_paths": {"about": "The bands near the Fermi level, upwards in energy, but for those with next to no part. Two that a screw axis sticks together on a face of the zone count as one.", "bands": [{"percent_of_the_conductivity": 49.8, "part_of_the_mean_Hall_coefficient_1e-10_m3_C": -0.069}, {"percent_of_the_conductivity": 50.2, "part_of_the_mean_Hall_coefficient_1e-10_m3_C": -3.58}]}, "magnetoresistance": {"about": "The rise of the resistivity in a field, in % and to no finer than 0.001, for equal paths. It depends only on the field times the path. A mean is over fields and currents along x, y and z. These values have no lab check.", "transverse_mean": {"r²SCAN": {"100 T nm": 0.86, "1000 T nm": 45.0}, "PBEsol": {"100 T nm": 0.9, "1000 T nm": 46.0}, "LAK": {"100 T nm": 0.84, "1000 T nm": 45.0}, "HSE06": {"100 T nm": 0.85, "1000 T nm": 45.0}, "r²SCAN with spin–orbit coupling": {"100 T nm": 0.86, "1000 T nm": 45.0}}, "longitudinal_mean": {"r²SCAN": {"100 T nm": 0.18, "1000 T nm": 7.5}, "PBEsol": {"100 T nm": 0.19, "1000 T nm": 7.9}, "LAK": {"100 T nm": 0.18, "1000 T nm": 7.5}, "HSE06": {"100 T nm": 0.18, "1000 T nm": 7.1}, "r²SCAN with spin–orbit coupling": {"100 T nm": 0.18, "1000 T nm": 7.5}}, "in_r²SCAN_at_100_T_nm": {"field along x": {"current along x": 0.1, "current along y": 0.055, "current along z": 3.0}, "field along y": {"current along x": 0.23, "current along y": 0.006, "current along z": 1.1}, "field along z": {"current along x": 0.7, "current along y": 0.076, "current along z": 0.45}}}, "Fermi_surface": {"r²SCAN": {"rho_lambda_1e-16_ohm_m2": {"xx": 122.0, "xz": 22.0, "yy": 28.7, "zx": 22.0, "zz": 282.0, "mean": 64.1}, "mean_speed_1e5_m_s": 6.03, "ballistic_conductance_1e15_S_m2": {"(001)": 0.0536, "(100)": 0.0847, "(010)": 0.199, "(110)": 0.19, "(101)": 0.0544, "(011)": 0.188, "(111)": 0.178}}, "PBEsol": {"rho_lambda_1e-16_ohm_m2": {"xx": 118.0, "xz": 19.6, "yy": 28.8, "zx": 19.6, "zz": 270.0, "mean": 63.7}, "mean_speed_1e5_m_s": 5.82, "ballistic_conductance_1e15_S_m2": {"(001)": 0.055, "(100)": 0.087, "(010)": 0.199, "(110)": 0.191, "(101)": 0.056, "(011)": 0.189, "(111)": 0.178}}, "LAK": {"rho_lambda_1e-16_ohm_m2": {"xx": 127.0, "xz": 24.0, "yy": 28.5, "zx": 24.0, "zz": 278.0, "mean": 64.2}, "mean_speed_1e5_m_s": 5.93, "ballistic_conductance_1e15_S_m2": {"(001)": 0.0539, "(100)": 0.0825, "(010)": 0.199, "(110)": 0.191, "(101)": 0.0534, "(011)": 0.189, "(111)": 0.178}}, "HSE06": {"rho_lambda_1e-16_ohm_m2": {"xx": 118.0, "xz": 21.8, "yy": 28.8, "zx": 21.8, "zz": 294.0, "mean": 64.2}, "mean_speed_1e5_m_s": 6.82, "ballistic_conductance_1e15_S_m2": {"(001)": 0.0526, "(100)": 0.0855, "(010)": 0.197, "(110)": 0.189, "(101)": 0.0545, "(011)": 0.187, "(111)": 0.177}}, "r²SCAN with spin–orbit coupling": {"rho_lambda_1e-16_ohm_m2": {"xx": 122.0, "xz": 22.0, "yy": 28.7, "zx": 22.0, "zz": 282.0, "mean": 64.1}, "mean_speed_1e5_m_s": 6.03, "ballistic_conductance_1e15_S_m2": {"(001)": 0.0535, "(100)": 0.0847, "(010)": 0.199, "(110)": 0.19, "(101)": 0.0544, "(011)": 0.188, "(111)": 0.178}}}, "at_0_K": {"Hall_coefficient_1e-10_m3_C": {"r²SCAN": {"equal_mean_free_paths": {"xx": -14.7, "xz": -1.25, "yy": 18.2, "zx": -0.257, "zz": -11.0, "mean": -2.5}, "equal_relaxation_times": {"xx": -11.9, "xz": -1.59, "yy": -10.2, "zx": -0.614, "zz": -11.4, "mean": -11.2}}, "PBEsol": {"equal_mean_free_paths": {"xx": -14.5, "xz": -1.56, "yy": 17.6, "zx": -0.407, "zz": -10.7, "mean": -2.5}, "equal_relaxation_times": {"xx": -11.1, "xz": -2.12, "yy": -8.58, "zx": -0.821, "zz": -10.4, "mean": -10.1}}, "LAK": {"equal_mean_free_paths": {"xx": -14.8, "xz": -1.2, "yy": 20.8, "zx": -0.229, "zz": -11.1, "mean": -1.68}, "equal_relaxation_times": {"xx": -12.5, "xz": -1.42, "yy": -9.95, "zx": -0.552, "zz": -11.8, "mean": -11.4}}, "HSE06": {"equal_mean_free_paths": {"xx": -14.9, "xz": -0.815, "yy": 14.7, "zx": -0.074, "zz": -11.5, "mean": -3.92}, "equal_relaxation_times": {"xx": -12.4, "xz": -0.947, "yy": -11.6, "zx": -0.377, "zz": -12.4, "mean": -12.1}}, "r²SCAN with spin–orbit coupling": {"equal_mean_free_paths": {"xx": -14.7, "xz": -1.25, "yy": 18.2, "zx": -0.257, "zz": -11.0, "mean": -2.51}, "equal_relaxation_times": {"xx": -11.9, "xz": -1.59, "yy": -10.2, "zx": -0.613, "zz": -11.4, "mean": -11.2}}}, "largest_change_of_a_component_with_finer_meshes_and_sheets_in_r²SCAN": {"equal_mean_free_paths": {"1e-10_m3_C": 0.088, "percent_of_the_largest_component": 0.5}, "equal_relaxation_times": {"1e-10_m3_C": 0.019, "percent_of_the_largest_component": 0.2}}}, "copper_calculated_likewise": {"Hall_coefficient_at_295_K_1e-10_m3_C": {"with_the_phonons'_scattering": {"r²SCAN": -0.399, "PBEsol": -0.389, "RPBE": -0.477}, "equal_mean_free_paths": {"r²SCAN": -0.357, "PBEsol": -0.358, "LAK": -0.35, "HSE06": -0.375}, "equal_relaxation_times": {"r²SCAN": -0.452, "PBEsol": -0.453, "LAK": -0.444, "HSE06": -0.472}}, "transverse_magnetoresistance_at_100_T_nm_percent": {"r²SCAN": 0.027, "PBEsol": 0.027, "LAK": 0.027, "HSE06": 0.028}}, "structure_in_r²SCAN": {"conventional_cell": {"lengths_A": [12.8534, 3.81, 11.6044], "angles_deg": [90.0, 104.65, 90.0]}, "primitive_vectors_A": [[6.4267, -1.905, 0.0], [6.4267, 1.905, 0.0], [-2.9357, 0.0, 11.2269]], "fractional_sites": [["Y", 0.0, 0.0, 0.0], ["Y", 0.1118, 0.1118, 0.4213], ["Y", 0.8882, 0.8882, 0.5787], ["Y", 0.3004, 0.3004, 0.1875], ["Y", 0.6996, 0.6996, 0.8125], ["S", 0.5, 0.5, 0.5], ["S", 0.0418, 0.0418, 0.7852], ["S", 0.9582, 0.9582, 0.2148], ["S", 0.2593, 0.2593, 0.6468], ["S", 0.7407, 0.7407, 0.3532], ["S", 0.3412, 0.3412, 0.9484], ["S", 0.6588, 0.6588, 0.0516]]}, "notes_on_the_results": {"doubts": ["For a field along at least one axis, the Hall coefficient's sign depends on the scattering.", "In r²SCAN its ρλ differs 9.9-fold between directions, so a polycrystal's Hall coefficient can lie far from this mean."]}, "run_times": ["r²SCAN relaxation of the crystal, with a search for lower electronic states, in our DFT code (12 atoms): 281 s on 32 vCPUs (AMD EPYC).", "r²SCAN Fermi sheets at 295 K, with their orbits in a magnetic field, in our DFT code (12 atoms): 65 s on 16 vCPUs (Intel Xeon).", "r²SCAN Fermi sheets at 0 K, with their orbits in a magnetic field, in our DFT code, 2 runs (12 atoms): 87 to 211 s each on 16 vCPUs (Intel Xeon).", "PBEsol Fermi sheets at 295 K, with their orbits in a magnetic field, in our DFT code (12 atoms): 122 s on 16 vCPUs (Intel Xeon).", "PBEsol Fermi sheets at 0 K, with their orbits in a magnetic field, in our DFT code (12 atoms): 84 s on 16 vCPUs (Intel Xeon).", "LAK Fermi sheets at 295 K, with their orbits in a magnetic field, in our DFT code (12 atoms): 99 s on 16 vCPUs (Intel Xeon).", "LAK Fermi sheets at 0 K, with their orbits in a magnetic field, in our DFT code (12 atoms): 84 s on 16 vCPUs (Intel Xeon).", "HSE06 Fermi sheets at 295 K, with their orbits in a magnetic field, in our DFT code (12 atoms): 98 s on 16 vCPUs (AMD EPYC).", "HSE06 Fermi sheets at 0 K, with their orbits in a magnetic field, in our DFT code (12 atoms): 93 s on 16 vCPUs (AMD EPYC).", "r²SCAN with spin–orbit coupling Fermi sheets at 295 K, with their orbits in a magnetic field, in our DFT code (12 atoms): 512 s on 16 vCPUs (Intel Xeon).", "r²SCAN with spin–orbit coupling Fermi sheets at 0 K, with their orbits in a magnetic field, in our DFT code (12 atoms): 213 s on 16 vCPUs (Intel Xeon).", "r²SCAN Fermi sheets at 295 K, for the sum over their triangles, in our DFT code (12 atoms): 221 s on 16 vCPUs (Intel Xeon).", "PBEsol Fermi sheets at 295 K, for the sum over their triangles, in our DFT code (12 atoms): 83 s on 16 vCPUs (AMD EPYC).", "LAK Fermi sheets at 295 K, for the sum over their triangles, in our DFT code (12 atoms): 165 s on 16 vCPUs (AMD EPYC).", "HSE06 Fermi sheets at 295 K, for the sum over their triangles, in our DFT code (12 atoms): 510 s on 16 vCPUs (Intel Xeon).", "r²SCAN with spin–orbit coupling Fermi sheets at 295 K, for the sum over their triangles, in our DFT code (12 atoms): 429 s on 16 vCPUs (AMD EPYC).", "r²SCAN Fermi sheets at 0 K, for the sum over their triangles, in our DFT code (12 atoms): 103 s on 16 vCPUs (AMD EPYC)."]}